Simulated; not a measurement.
{"formula": "FeIr2", "space_group": "Cmcm", "property": "magnetic ground state among collinear orders", "method": {"name": "r²SCAN", "program": "dft", "known_error": "On metals of V to Ni other than oxides and halides in our tests, it told rightly whether a magnet has a net moment or is an antiferromagnet in 82 of 96, made strong magnets' net moments 14% too large on average, and gave moments to 13 of 22 that have no magnetic order. Its competing phases and elements may have used one too. Put on one zero, their energies agreed within 0.13 meV per atom in nine of ten, but about one magnetic run in fifty ended in another state."}, "notes": ["The moments are spins alone, and a site's is that within a sphere whose radius is about 0.4 of its atom's shortest bond.", "A label such as Ir2 counts that element's sites, in the structure's order.", "The values with spin–orbit coupling rest on a further run, with no atom moved and the spins started along c. All the others leave it out.", "r²SCAN puts the magnetic metals Cr, Fe and Co too low in energy beside many of their compounds, so one that has been made can seem unstable, most of all where that element is among its competing phases.", "r²SCAN can give a metal moments that are too large, or that the real one lacks, and can choose the wrong order."], "caution": "Some of these results are doubtful; see the notes after them.", "values": {"magnetic_order": "antiferromagnetic", "kind_of_order_is_decided_in_this_method": true, "net_moment_μB_per_formula_unit": 0.0, "site_moments_μB": {"Fe": [3.12, -3.12], "Ir2": [0.08, -0.08]}, "with_spin_orbit": {"sizes_of_spin_moments_μB": {"Fe": 3.1}}, "without_it_on_the_same_k_points": {"sizes_of_spin_moments_μB": {"Fe": 3.12}}, "list_of_orders": [{"order": "the ground state's order (spins opposed in half of the Fe–Fe pairs at 2.71 Å, none at 3.75 Å, half at 4.64 Å, none at 6.01 Å and half at 6.05 Å)", "energy_meV_per_magnetic_atom": -64}, {"order": "spins opposed in all of the Fe–Fe pairs at 2.71 Å, all at 3.75 Å, half at 4.64 Å, half at 6.01 Å and all at 6.05 Å", "energy_meV_per_magnetic_atom": -42}, {"order": "spins opposed in none of the Fe–Fe pairs at 2.71 Å, all at 3.75 Å, half at 4.64 Å, half at 6.01 Å and none at 6.05 Å", "energy_meV_per_magnetic_atom": -34}, {"order": "spins opposed in half of the Fe–Fe pairs at 2.71 Å, none at 3.75 Å, half at 4.64 Å, all at 6.01 Å and half at 6.05 Å", "energy_meV_per_magnetic_atom": -23}, {"order": "parallel spins", "energy_meV_per_magnetic_atom": 0}]}, "structure": {"cell": {"a": 3.709, "b": 11.455, "c": 3.842}, "sites": [["Fe", "4c", 0, 0.0854, 0.25], ["Ir", "4c", 0, 0.4184, 0.25], ["Ir", "4c", 0, 0.7492, 0.25]], "relaxed_in": "r²SCAN", "starting_structure": "a calculated one from the Alexandria database"}, "ground_state": {"method": "r²SCAN", "program": "dft", "energy_above_hull_meV_per_atom": 52}, "notes_on_the_results": {"notes": ["By their coarse meshes of k-points, the list's energies can be several meV off.", "Spins are opposed in half of the Fe–Fe pairs at 2.74 Å and in none at 3.71 Å. The spins form (001) layers 1.9 Å apart, two up and two down.", "This is the lowest state found from ten collinear starts. The list's distances and energies, per Fe, are from rougher runs with fewer k-points, on the structure relaxed from parallel spins. With the two compared states relaxed and with the full k-points, this state lies 73 meV per Fe below parallel spins. The list leaves out further states, from +24 up.", "In its magnetic order, a distortion shifts atoms by up to 0.01 Å, which is averaged out in the structure that is given."]}}